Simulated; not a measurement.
{"subject": "Diffusion of one In adatom at a close-packed step of fcc Co(100)", "series": ["Adatoms at a close-packed step of fcc Co(100), in which the adatom changes", "In adatoms at a close-packed step of metals' fcc (100) faces, in which the substrate's metal changes"], "substrate": "The cell has Co₈₀ and one adatom, in 10.06 × 11.52 Å at 84°, and is 23.1 Å high. It was cut from the fcc crystal (a = 3.557 Å in RPBE), with close-packed rows along x, and its lowest 40 atoms are held. The slab is the vicinal (9 1 1) face, whose straight steps have no kinks and lie only four or five rows apart. In RPBE the slab's moments of over 0.3 μB are all parallel. The clean slab was relaxed in each semilocal method, also from one random shake, which found nothing lower by over 0.02 eV. No other reconstruction was tried, whatever the real face does.", "method": {"RPBE": "Plane-wave PAW in the DFT code, with a cutoff of 420 eV (the middle of a smooth one), 3 × 3 k-points centred on Γ, Gaussian smearing of 0.15 eV extrapolated to zero, and a dipole correction. Spin is collinear, with a free moment. Each site and saddle is converged to 0.03 eV/Å on DFT's own forces, and each saddle's DFT curvature along its path is negative or nearly zero, unless a doubt says otherwise. Forces had an SCF tolerance of 1e-6 eV an atom, which is looser than the default. Each energy had the default, and the program's search for lower electronic states. In a magnetic slab that search keeps the order of the slab's moments.", "r²SCAN+rVV10": "Converged in the same way at its own lattice constant (-1.5%), with a cutoff of 510 eV. Its points began at RPBE's, and it had no search of its own for other sites or paths.", "search": "The learned potential PET-OMat-S v1.0.0, corrected to this case's 94 RPBE points, proposed the structures. From 18 unlike places it found 6 sites and traced 8 paths between sites, and 2 exchanges with one surface atom, of which DFT followed the lowest if it came within about 0.6 eV of the hops. Every energy here is DFT's, but which sites a saddle joins, and the stability of each point in other directions, rest on that corrected potential.", "left_out": "The energies have no zero-point or thermal part, and no spin–orbit coupling. The cell is neutral, and the surface has no defects but those named."}, "known_errors": ["Against 5 measured barriers along steps, r²SCAN+rVV10's median error is 35% (0.27 eV), and against 10 measured Ehrlich–Schwoebel barriers it is 0.15 eV (120% of their mean size), with 0.68 eV the worst. PBEsol's are 39% and 136%, and RPBE's 30% and 98%. Always guessing the median measured value would err by 18% and 0.05 eV (44%), so both miss our marks. It was noticed afterwards that one measured descent probably counts from a trap at the step's brink. Counted so, r²SCAN+rVV10's median error falls to 0.10 eV (85%), which still misses. Real steps have kinks, at which descent can be easier. On flat faces, mostly of metals, r²SCAN+rVV10's barriers have a median error of 26% against 87 measurements, which misses our mark of 20%.", "Against 26 measured adsorption energies of metal atoms, nearly all on metals, r²SCAN+rVV10's median error is 26% (0.53 eV; always guessing the measured median gives 15%), and it binds too strongly in 21. That misses our mark of 10%.", "A harder search from other starts, begun on another potential, was made for 7 random cases of this sort (1 slower one had not ended, and may do worse). It changed none of 27 barriers by over 0.03 eV, and 1 more had a value in only one of the searches. Rearranged structures are only met by chance, and it met one over 0.1 eV below the usual search's lowest in none of those cases.", "In 4 random cases at steps, one more layer with a finer k-mesh and more vacuum changed barriers by a mean of 0.02 eV (4% of their mean size) and at most 0.05 eV, and adsorption energies by a mean of 0.01 eV (1% or less of their mean size) and at most 0.01 eV. It changed one case's Ehrlich–Schwoebel barriers by more, from +0.09 to -0.06 eV by a hop, and from -0.07 to -0.16 by exchange. Wider terraces weren't tried. "], "meanings": "An adsorption energy is from the clean slab and the free atom, and is negative where the atom binds. The terrace's hop runs along the step, between the first and second rows behind the edge's own. A barrier for descending counts from the lowest site at the brink, or from the terrace's if the brink has none. An Ehrlich–Schwoebel barrier is the descent's saddle less that of the terrace's hop. In an exchange the adatom takes the place of an atom of the edge, and pushes it out to the step's foot. Exchange on the terrace and along the foot isn't covered, though on some (100) faces it is the terrace's easier move.", "doubts": ["Some of these results are doubtful; see the notes after them."], "energies_eV": {"barrier for hopping on the terrace": {"RPBE": 0.198, "r²SCAN+rVV10": 0.285}, "barrier for hopping along the step's foot": {"RPBE": 0.133, "r²SCAN+rVV10": 0.17}, "barrier for descending by a hop": {"RPBE": 0.328, "r²SCAN+rVV10": 0.361}, "Ehrlich–Schwoebel barrier, by a hop": {"RPBE": 0.193, "r²SCAN+rVV10": 0.172}, "barrier for descending by exchange": {"RPBE": 0.883, "r²SCAN+rVV10": 0.765}, "Ehrlich–Schwoebel barrier, by exchange": {"RPBE": 0.748, "r²SCAN+rVV10": 0.576}, "energy at the step's foot, from the terrace": {"RPBE": -0.338, "r²SCAN+rVV10": -0.613}, "adsorption energy at the step's foot": {"RPBE": -2.877, "r²SCAN+rVV10": -3.734}}, "rates_per_second": {"about": "At 25, 100, 250 and 400 °C, for crossing one copy of that saddle from the site that its barrier counts from, by transition-state theory with no tunnelling or recrossing. Every method takes RPBE's prefactors, which treat the adatom alone, on a held slab, as a quantum harmonic oscillator. The prefactors haven't been checked against measurements, and an error of 0.1 eV in a barrier changes a rate 49-fold at 25 °C and 5.6-fold at 400 °C.", "hopping on the terrace": {"prefactor": "1.9e12, 1.9e12, 1.9e12, 1.9e12 (from vibrations of 1.6, 1.6 and 3.0 THz at the site, and 1.4 and 3.0 THz across the saddle)", "RPBE": "8.4e8, 4.0e9, 2.3e10, 6.2e10", "r²SCAN+rVV10": "2.9e7, 2.6e8, 3.4e9, 1.4e10"}, "hopping along the step's foot": {"prefactor": "1.4e12, 1.4e12, 1.4e12, 1.4e12 (from vibrations of 1.3, 2.6 and 2.9 THz at the site, and 2.4 and 3.0 THz across the saddle)", "note": "The barrier is under 3 kT from 250 °C in RPBE, and from 400 °C in r²SCAN+rVV10. The motion is then no longer by separate hops, and the rate is only a scale.", "RPBE": "8.0e9, 2.3e10, 7.4e10, 1.4e11", "r²SCAN+rVV10": "1.9e9, 7.2e9, 3.3e10, 7.6e10"}, "descending by a hop": {"prefactor": "2.1e12, 2.0e12, 2.0e12, 2.0e12 (from vibrations of 1.5, 1.6 and 2.9 THz at the site, and 1.2 and 2.9 THz across the saddle)", "RPBE": "5.9e6, 7.6e7, 1.4e9, 7.2e9", "r²SCAN+rVV10": "1.6e6, 2.7e7, 6.8e8, 4.1e9"}, "descending by exchange": {"prefactor": "1.9e12, 1.9e12, 1.9e12, 1.9e12 (assumed to be that for hopping on the terrace, so these rates may be tenfold off or more)", "RPBE": "2.2e-3, 2.2e0, 5.8e3, 4.6e5", "r²SCAN+rVV10": "2.2e-1, 8.7e1, 8.0e4, 3.5e6"}}, "sites_and_saddles_in_RPBE": {"terrace site": {"nearest_neighbours_A": "1 Co at 2.75, 3 Co at 2.76", "distance_beyond_the_edge's_row_A": -3.71, "height_over_the_edge's_row_A": 2.15, "most_displaced_atom_of_the_slab": "Co, by 0.02 Å", "adatom's_Bader_charge_e": 0.23, "adatom's_Hirshfeld_moment_muB_along_the_top_layer's": -0.12, "change_in_the_work_function_eV": -0.13, "atoms_around_the_adatom_A": "In 0.00 0.00 0.00; Co -1.27 1.56 -1.88; Co 1.28 1.55 -1.88; Co -1.27 -0.95 -2.26; Co 1.27 -0.96 -2.26; Co 0.00 0.56 -3.79"}, "saddle on the terrace": {"energy_over_the_terrace_site_eV": 0.198, "nearest_neighbours_A": "1 Co at 2.65, 1 Co at 2.66", "distance_beyond_the_edge's_row_A": -3.71, "height_over_the_edge's_row_A": 2.35, "most_displaced_atom_of_the_slab": "Co, by 0.04 Å", "adatom's_Bader_charge_e": 0.28, "adatom's_Hirshfeld_moment_muB_along_the_top_layer's": -0.14, "change_in_the_work_function_eV": -0.19, "adatom's_rough_share_of_the_motion_along_the_path": 0.99, "atoms_around_the_adatom_A": "In 0.00 0.00 0.00; Co 0.00 -0.93 -2.49; Co 0.00 1.61 -2.11; Co -2.49 1.58 -2.08; Co 2.50 1.58 -2.08; Co 2.49 -0.91 -2.46; Co -2.50 -0.91 -2.46"}, "site at the brink": {"energy_over_the_terrace_site_eV": 0.063, "nearest_neighbours_A": "2 Co at 2.74, 2 Co at 2.79", "distance_beyond_the_edge's_row_A": -1.26, "height_over_the_edge's_row_A": 2.15, "most_displaced_atom_of_the_slab": "Co, by 0.02 Å", "adatom's_Bader_charge_e": 0.23, "adatom's_Hirshfeld_moment_muB_along_the_top_layer's": -0.11, "change_in_the_work_function_eV": -0.1, "atoms_around_the_adatom_A": "In 0.00 0.00 0.00; Co -1.28 -0.88 -2.26; Co 1.28 -0.88 -2.26; Co 1.26 1.58 -1.92; Co -1.27 1.58 -1.92; Co 0.00 0.63 -3.76"}, "saddle of the descent by a hop": {"energy_over_the_terrace_site_eV": 0.391, "nearest_neighbours_A": "2 Co at 2.67", "distance_beyond_the_edge's_row_A": 0.94, "height_over_the_edge's_row_A": 2.14, "most_displaced_atom_of_the_slab": "Co, by 0.04 Å", "adatom's_Bader_charge_e": 0.3, "adatom's_Hirshfeld_moment_muB_along_the_top_layer's": -0.15, "change_in_the_work_function_eV": -0.24, "adatom's_rough_share_of_the_motion_along_the_path": 0.99, "atoms_around_the_adatom_A": "In 0.00 0.00 0.00; Co 1.27 -0.60 -2.28; Co -1.27 -0.60 -2.28; Co 0.00 0.97 -3.66; Co -1.26 -3.03 -2.60; Co 1.26 -3.03 -2.60"}, "saddle of the descent by exchange": {"energy_over_the_terrace_site_eV": 0.947, "nearest_neighbours_A": "1 Co at 2.57, 1 Co at 2.62, 1 Co at 2.81, 1 Co at 2.98", "distance_beyond_the_edge's_row_A": -0.87, "height_over_the_edge's_row_A": 1.71, "most_displaced_atom_of_the_slab": "Co, by 1.15 Å, with its neighbours 2 Co at 2.28, 1 In at 2.62, 1 Co at 2.65, 1 Co at 2.68 Å", "adatom's_Bader_charge_e": 0.2, "adatom's_Hirshfeld_moment_muB_along_the_top_layer's": -0.1, "change_in_the_work_function_eV": -0.11, "adatom's_rough_share_of_the_motion_along_the_path": 0.36, "atoms_around_the_adatom_A": "In 0.00 0.00 0.00; Co -0.55 -1.63 -1.91; Co -0.46 2.24 -1.27; Co 2.00 1.23 -1.54; Co 1.96 -1.27 -1.85; Co 0.73 0.18 -3.33; Co -2.87 1.17 -1.53; Co -1.70 0.17 -3.34; Co -2.99 -1.29 -1.88; Co 0.84 2.67 -3.10"}, "site at the step's foot": {"energy_over_the_terrace_site_eV": -0.338, "nearest_neighbours_A": "1 Co at 2.70, 1 Co at 2.78, 1 Co at 2.79, 2 Co at 2.81", "distance_beyond_the_edge's_row_A": 2.64, "height_over_the_edge's_row_A": 0.46, "most_displaced_atom_of_the_slab": "Co, by 0.04 Å", "adatom's_Bader_charge_e": 0.25, "adatom's_Hirshfeld_moment_muB_along_the_top_layer's": -0.11, "change_in_the_work_function_eV": -0.06, "atoms_around_the_adatom_A": "In 0.00 0.00 0.00; Co -0.01 -2.57 -0.84; Co 1.24 1.51 -1.97; Co -1.27 1.52 -1.96; Co 1.27 -1.00 -2.30; Co -1.29 -0.99 -2.29; Co 2.49 -2.53 -0.85; Co -2.52 -2.53 -0.85; Co -0.01 0.53 -3.87"}, "saddle along the step's foot": {"energy_over_the_terrace_site_eV": -0.206, "nearest_neighbours_A": "1 Co at 2.68, 1 Co at 2.69, 2 Co at 2.89", "distance_beyond_the_edge's_row_A": 2.56, "height_over_the_edge's_row_A": 0.63, "most_displaced_atom_of_the_slab": "Co, by 0.10 Å", "adatom's_Bader_charge_e": 0.27, "adatom's_Hirshfeld_moment_muB_along_the_top_layer's": -0.12, "change_in_the_work_function_eV": -0.06, "adatom's_rough_share_of_the_motion_along_the_path": 0.98, "atoms_around_the_adatom_A": "In 0.00 0.00 0.00; Co 0.00 1.63 -2.13; Co 0.00 -0.91 -2.53; Co 1.24 -2.41 -1.00; Co -1.24 -2.41 -1.00; Co 2.51 -0.87 -2.43; Co -2.51 -0.87 -2.43; Co -2.50 1.60 -2.12; Co 2.50 1.60 -2.12"}}, "clean_surface": {"work_function_eV": {"RPBE": 4.29, "r²SCAN+rVV10": 4.43}, "largest_Hirshfeld_moment_of_an_atom_muB": {"RPBE": 1.94, "r²SCAN+rVV10": 1.98}}, "free_atom": {"moment_muB": {"RPBE": 1.0, "r²SCAN+rVV10": 1.0}}, "notes_on_the_results": {"doubts": ["For the saddle on the terrace and site at the brink, the program warned in r²SCAN+rVV10 that it couldn't confirm the electronic state as the lowest."]}, "run_times": ["r²SCAN+rVV10 relaxation of a bulk metal in the DFT code (1 atoms): 13 s on 8 vCPUs (AMD EPYC).", "r²SCAN+rVV10 relaxation of a clean slab (80 atoms): 1,008 s on 16 vCPUs (AMD EPYC).", "RPBE relaxation of a bulk metal in the DFT code (1 atoms): 6 s on 8 vCPUs (AMD EPYC).", "RPBE relaxation of a clean slab, 2 runs (80 atoms): 89 to 420 s each on 16 vCPUs (AMD EPYC, Intel Xeon).", "search for sites and paths on the learned potential PET-OMat-S v1.0.0 (81 atoms): 367 s on 8 vCPUs (AMD EPYC).", "RPBE single points that steer the search in the DFT code, 12 runs (81 atoms): 11 to 18 s each on one H100.", "search for sites and paths on the learned potential PET-OMat-S v1.0.0, corrected to the DFT points so far, 7 runs (81 atoms): 242 to 387 s each on 8 vCPUs (AMD EPYC, Intel Xeon).", "RPBE points that settle a minimum, and its search for lower states, in the DFT code, 5 runs (81 atoms): 27 to 93 s each on one H100.", "RPBE points that settle a saddle, and its search for lower states, in the DFT code, 8 runs (81 atoms): 31 to 114 s each on one H100.", "RPBE single point of a clean slab, with the search for lower states, in the DFT code (80 atoms): 527 s on 16 vCPUs (Intel Xeon).", "RPBE states of a free atom in the DFT code (1 atoms): 86 s on 8 vCPUs (AMD EPYC).", "RPBE single points for the adatom's vibrations in the DFT code, 6 runs (81 atoms): 28 to 36 s each on one H100.", "r²SCAN+rVV10 single point of a clean slab, with the search for lower states, in the DFT code (80 atoms): 1,203 s on 16 vCPUs (AMD EPYC 9755).", "r²SCAN+rVV10 states of a free atom in the DFT code (1 atoms): 201 s on 8 vCPUs (AMD EPYC).", "r²SCAN+rVV10 points that settle a minimum, and its search for lower states, in the DFT code, 3 runs (81 atoms): 44 to 105 s each on one H100.", "r²SCAN+rVV10 points that settle a saddle, and its search for lower states, in the DFT code, 4 runs (81 atoms): 58 to 247 s each on one H100."]}